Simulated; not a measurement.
{"formula": "ScNi9Zn2", "space_group": "P4/mmm", "property": "electric field gradients and quadrupole couplings", "method": {"name": "r²SCAN", "program": "our DFT code", "known_error": "In our tests on 74 crystals, none a known magnet or with a U, 83 quadrupole couplings lay typically 10% from the measured ones, but small ones can be far off, and in four salts with nearly degenerate d orbitals Fe's Mössbauer splittings were mostly 1.6 to 3 times too large."}, "notes": ["The gradients are for atoms at rest. Vzz is the tensor's principal value of largest size. A coupling is the size of eQVzz/h, for the isotope's tabulated quadrupole moment Q (Stone, IAEA, INDC(NDS)-0833, 2021). A site's number counts its element's sites in the structure's order.", "The gradient at Ni1, Ni2, Ni3 and Ni4 is less sure than the known error says. In our repeats of gradients over 0.3 × 10²¹ V/m² that passed our other checks, our DFT code's and VASP's sizes differed by over a quarter at 17 of 48 sites of Ni and 12 of 44 of Ir, against 4% of all others.", "The gradients are those of the magnetic state, whose order, uneven filling of the orbitals or slight distortion can give a site a gradient or an asymmetry that the structure's symmetry forbids. Where it makes a site's atoms differ, the largest is given. An NQR line leaves out the hyperfine field of that order, which would split it.", "The remaining notes are on the crystal's structure and ground state.", "r²SCAN can give a metal moments that are too large, or that the real one lacks, and can choose the wrong order."], "caution": "Some of these results are doubtful; see the notes after them.", "values": {"sites": {"Sc": {"Vzz_1e21_V_per_m2": 0.09, "asymmetry": 0.0, "Vzz_axis": "along c", "isotope": "45Sc", "quadrupole_coupling_size_MHz": 0.466, "highest_NQR_line_MHz": 0.1}, "Ni1": {"Vzz_1e21_V_per_m2": -3.63, "asymmetry": 0.0, "isotope": "61Ni", "quadrupole_coupling_size_MHz": 14.2, "highest_NQR_line_MHz": 7.11}, "Ni2": {"Vzz_1e21_V_per_m2": -0.98, "asymmetry": 0.33, "isotope": "61Ni", "quadrupole_coupling_size_MHz": 3.85, "highest_NQR_line_MHz": 1.96}, "Ni3": {"Vzz_1e21_V_per_m2": -0.03}, "Ni4": {"Vzz_1e21_V_per_m2": 0.46, "asymmetry": 0.52, "isotope": "61Ni", "quadrupole_coupling_size_MHz": 1.82, "highest_NQR_line_MHz": 0.949}, "Zn": {"Vzz_1e21_V_per_m2": 0.05, "asymmetry": 0.0, "isotope": "67Zn", "quadrupole_coupling_size_MHz": 0.137, "highest_NQR_line_MHz": 0.041}}}, "structure": {"cell": {"a": 3.6, "c": 10.631}, "sites": [["Sc", "1a", 0, 0, 0], ["Ni", "1c", 0.5, 0.5, 0], ["Ni", "2e", 0, 0.5, 0.5], ["Ni", "2h", 0.5, 0.5, 0.3368], ["Ni", "4i", 0, 0.5, 0.1779], ["Zn", "2g", 0, 0, 0.3396]], "relaxed_in": "r²SCAN", "starting_structure": "a calculated one from the Alexandria database"}, "ground_state": {"method": "r²SCAN", "program": "our DFT code", "energy_above_hull_meV_per_atom": 44, "magnetic_order": "ferromagnetic"}, "notes_on_the_results": {"notes": ["At Sc, a coarser mesh of k-points changes the gradient by 19%.", "At Ni1, Ni2, Ni3, Ni4 and Zn, a coarser mesh of k-points may change the gradient by up to a quarter, or by 0.04 × 10²¹ V/m² where it is small.", "At Ni3 the asymmetry comes out as 0.00, and 61Ni's coupling and highest NQR line as 0.105 and 0.053 MHz. Only Vzz is given as a value, and it shows only that the gradient is near zero, since in a metal so small a one may be mostly the k-mesh's noise."]}, "run_times": {"this_property": ["Our DFT code, r²SCAN single point with electric field gradients, 2 runs (12 atoms, spin-polarised): 44 s (600 k-points) and 1.9 min (1,296 k-points) on 16 vCPUs (Intel Xeon)."]}}